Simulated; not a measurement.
{"material": "amorphous Si₈₀Ca₂₀ oxide", "nominal_atomic_percent": {"Ca": 7.14, "O": 64.29, "Si": 28.57}, "how_its_cells_were_made": "The learned potential PET-MAD-S 1.6 cooled 6 melts of about 98 atoms (starting temperature 3800 to 4400 K) at 83 to 96 K/ps, with its pressure corrected to DFT's, to 45% of their starting temperature, and then to 300 K in a few ps. VASP, in r²SCAN+rVV10 without spin, then relaxed each glass's atoms and volume at 0 K. Springs kept the hot anions from pairing. So fast a quench leaves more disorder than a real glass has, and the composition may really crystallise or unmix.", "cell": "Number 3 of 6. One cell's values scatter about the glass's.", "atoms_in_the_cell": {"Ca": 7, "O": 63, "Si": 28}, "structure": {"method": "A learned potential's quench, last relaxed in r²SCAN+rVV10 by our DFT code.", "cubic_cell_side_angstrom": 11.269, "positions_angstrom": {"Ca": [[4.41, 9.23, 5.09], [8.45, 0.85, 9.6], [10.15, 2.1, 6.01], [11.02, 5.96, 8.74], [8.74, 1.4, 2.24], [4.27, 5.32, 4.33], [0.27, 4.98, 5.37]], "O": [[7.14, 0.1, 1.5], [1.98, 10.4, 0.94], [9.81, 0.67, 4.27], [5.14, 4.84, 9.1], [3.44, 6.31, 2.13], [5.77, 9.69, 3.14], [10.15, 4.4, 7.29], [5.5, 4.93, 2.02], [2.13, 8.57, 5.54], [11.08, 7.89, 4.48], [10.32, 7.19, 0.46], [7.45, 3.94, 0.49], [9.76, 10.78, 8.55], [10.82, 8.44, 9.43], [9.74, 3.76, 4.43], [1.12, 10.6, 8.92], [4.93, 0.83, 2.9], [8.89, 8.77, 5.59], [3.13, 3.89, 7.49], [4.36, 3.19, 4.14], [1.13, 2.74, 6.12], [4.55, 6.21, 11.11], [5.87, 0.44, 7.69], [1.93, 8.17, 2.96], [2.08, 5.79, 4.23], [5.86, 7.51, 1.66], [7.58, 4.82, 7.72], [0.65, 0.94, 10.88], [10.07, 4.58, 0.83], [5.31, 7.45, 4.22], [9.77, 9.47, 3.2], [7.87, 7.95, 3.34], [8.32, 8.21, 8.14], [6.5, 9.42, 6.61], [4.23, 9.69, 7.81], [8.07, 4.99, 2.69], [9.18, 2.14, 0.05], [11.03, 0.32, 2.08], [3.55, 1.43, 6.65], [5.89, 1.39, 5.23], [0.08, 9.19, 7.03], [5.22, 5.24, 6.52], [0.77, 5.54, 10.57], [3.42, 9.08, 10.36], [0.75, 5.93, 1.97], [4.66, 10.5, 0.88], [5.57, 2.89, 7.48], [2.16, 8.17, 8.18], [8.52, 8.78, 10.72], [7.07, 6.97, 6.29], [6.5, 9.66, 9.28], [3.14, 0.39, 10.23], [6.76, 6.98, 9.87], [9.12, 4.34, 9.7], [9.36, 6.37, 4.49], [6.71, 2.74, 2.88], [8.67, 2.32, 7.93], [0.82, 10.35, 4.11], [7.32, 4.68, 5.07], [10.73, 9.88, 0.28], [0.73, 6.57, 6.85], [4.51, 7.33, 8.71], [1.75, 1.9, 8.56]], "Si": [[6.91, 4.13, 2.01], [4.69, 4.21, 7.69], [6.31, 8.1, 3.12], [1.66, 0.7, 9.61], [10.13, 8.54, 10.92], [1.11, 8.77, 4.22], [11.19, 5.77, 0.59], [0.49, 11.04, 0.74], [11.0, 9.83, 8.48], [5.79, 10.13, 7.9], [8.88, 3.89, 8.12], [2.32, 2.47, 7.12], [3.52, 8.59, 8.84], [4.85, 6.29, 1.39], [9.38, 8.08, 4.15], [5.41, 2.1, 3.79], [1.23, 8.05, 6.86], [8.7, 4.93, 4.18], [9.01, 3.73, 11.21], [10.63, 10.81, 3.51], [5.28, 6.32, 9.7], [7.78, 8.35, 6.62], [6.87, 5.41, 6.42], [5.19, 1.55, 6.69], [1.98, 6.52, 2.82], [7.52, 8.37, 9.54], [5.72, 10.95, 2.04], [3.32, 10.42, 0.02]]}}, "density": {"method": "The volume that VASP's r²SCAN+rVV10 gave after the learned potential's quench.", "known_error": "It was 4% from the measured density (root mean square) in 45 oxide glasses and dense films.", "g_per_cm3": 2.41}, "thermal_conductivity": {"method": "Calculated by the harmonic theory of Allen and Feldman, in r²SCAN+rVV10 without spin, by our plane-wave PAW DFT code. That relaxed the cell's atoms again at its volume, to 0.003 eV/Å, and found its force constants by perturbation theory, at 500 eV and Γ. They were interpolated to 4×4×4 wavevectors, with the long-ranged forces of the Born charges. A mode's diffusivity sums its couplings to the others by the heat flux, and we gave that sum's delta function a Gaussian's standard deviation of 1.5 meV, which is four spacings of the lower half of the modes. The modes have Bose–Einstein statistics, and the structure is frozen at every temperature. Anharmonicity, the long free paths of sound waves, any electrons' heat and a film's interfaces are left out.", "known_error": "It usually reads low, and it failed its check on films. For about 55 bulk oxide glasses at room temperature, it gave a median 0.8 of the measured value, and 0.65 to 1.1 for eight in ten. About a quarter of those were measured as diffusivities, which we multiplied by our own heat capacities. For 19 oxide and nitride films the median was 0.8 too, but that range was 0.5 to 1.6, and it predicted the changes between one laboratory's films no better than assuming none. In–Zn and In–Ga–Zn oxides read 0.45 to 0.75, and no oxide of Hf or Zr could be checked. Other temperatures are nearly unchecked, and the cold values can be much lower still, as Si₃N₄'s was at 100 K.", "at_300_k_w_per_m_k": 0.866, "along_x_y_and_z_at_300_k_w_per_m_k": [0.909, 0.773, 0.915], "by_temperature_w_per_m_k": {"100 K": 0.45, "150 K": 0.612, "200 K": 0.724, "250 K": 0.805, "300 K": 0.866, "400 K": 0.949, "500 K": 1.0, "600 K": 1.04}}, "dielectric_response": {"method": "Perturbation theory in r²SCAN+rVV10 by our DFT code, on a shifted 2×2×2 mesh, with the ions' part from the harmonic modes at Γ. One soft mode can dominate that part in a cell.", "known_error": "These weren't themselves checked against measurements. In 356 oxide cells both constants were a median 2% above those of a method in VASP, whose static constant erred by about 25% against measured oxides. That one was 1.6 to 1.8 times too high for five of nine films with much La or Zr, and only 0.4 to 0.6 of the four highest measured constants, those of Nb₂O₅, SrTa₂O₆, LaLuO₃ and a bismuth borate.", "electronic_dielectric_constant": 2.32, "static_dielectric_constant": 5.61, "mean_born_charges_e": {"Ca": 2.32, "O": -1.66, "Si": 3.16}}, "run_times": ["r²SCAN+rVV10 relaxation, perturbation theory with a field and Allen–Feldman sums in our DFT code (98 atoms): 353 s on 16 vCPUs (AMD EPYC)."]}